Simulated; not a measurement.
{"formula": "Ti3Ru2Pd", "space_group": "P4/mmm", "property": "relaxed structure and formation energy", "method": {"name": "r²SCAN", "program": "dft", "known_error": "On alloys and other crystals with few anions or none in our tests, it missed measured formation enthalpies by 0.05 eV per atom and volumes by 1.5% on average. Its competing phases and elements may have used any of our builds. Put on one zero, their energies agreed within 0.13 meV per atom in nine of ten, but about one magnetic run in fifty ended in another state."}, "notes": ["A learned potential took the relaxation's first steps, and DFT finished it. No distortion of lower symmetry was looked for, except any that an order of spins or orbitals brings, so the crystal may be unstable against one.", "The hull is built from a list of measured and predicted phases of these elements, in the same method. Most of those were relaxed by a learned potential and then loosely by DFT, which in a few left the potential's cell as it was.", "In our tests the cohesive energies of 22 transition metals missed by 0.4 eV per atom on average, and a compound carries its elements' errors in proportion.", "The states at the Fermi level are averaged over about 0.1 eV.", "A label such as Ti1 counts that element's sites, in the structure's order.", "Our list of phases has no other structure of this formula, so none was compared."], "structure": {"cell": {"a": 3.08, "c": 9.371}, "sites": [["Ti", "1a", 0, 0, 0], ["Ti", "2g", 0, 0, 0.3232], ["Ru", "2h", 0.5, 0.5, 0.1648], ["Pd", "1d", 0.5, 0.5, 0.5]], "relaxed_in": "r²SCAN", "before_relaxation": {"source": "a calculated one from the Alexandria database", "space_group": "P4/mmm", "cell": {"a": 3.069, "c": 9.602}, "sites": [["Ti", "1a", 0, 0, 0], ["Ti", "2g", 0, 0, 0.3206], ["Ru", "2h", 0.5, 0.5, 0.1628], ["Pd", "1d", 0.5, 0.5, 0.5]]}}, "values": {"formation_energy_eV_per_atom": -0.696, "energy_above_hull_meV_per_atom": 48, "cohesive_energy_eV_per_atom": 5.82, "band_gap_eV": 0.0, "states_at_fermi_level_per_eV_per_atom": 0.89, "unenhanced_sommerfeld_coefficient_mJ_per_K2_per_mol_of_atoms": 2.09, "density_g_per_cm3": 8.45, "volume_Å3_per_atom": 14.81, "magnetic_order": "none", "dimensions_of_bonding": 3, "is_polar": false, "nearest_neighbours_Å": {"Ti–Ru": 2.64, "Ti–Pd": 2.74}, "neighbours": {"Ti1": "8 Ru at 2.67 Å and 6 Ti (2 at 3.03 and 4 at 3.08 Å)", "Ti2": "4 Ru at 2.64 Å, 4 Pd at 2.74 Å and 6 Ti (1 at 3.03, 4 at 3.08 and 1 at 3.31 Å)", "Ru": "8 Ti (4 at 2.64 and 4 at 2.67 Å), 5 Ru (4 at 3.08 and 1 at 3.09 Å) and 1 Pd at 3.14 Å", "Pd": "8 Ti at 2.74 Å, 4 Pd at 3.08 Å and 2 Ru at 3.14 Å"}, "lowest_mixture_of_other_formulas": [{"formula": "TiRu", "space_group": "Pm-3m", "share_of_atoms": 0.667, "formation_energy_eV_per_atom": -0.839, "structure_is_from": "the Materials Project"}, {"formula": "Ti2Pd3", "space_group": "Cmcm", "share_of_atoms": 0.208, "formation_energy_eV_per_atom": -0.616, "structure_is_from": "the Materials Project"}, {"formula": "Ti2Pd", "space_group": "I4/mmm", "share_of_atoms": 0.125, "formation_energy_eV_per_atom": -0.453, "structure_is_from": "the Materials Project"}], "energy_above_that_mixture_meV_per_atom": 48}, "notes_on_the_results": {"notes": ["The formation energy is relative to ω-Ti (lower in r²SCAN than its usual form), hcp Ru and fcc Pd (ferromagnetic in r²SCAN, unlike the real metal; the moments lower that metal by about 10 meV per Pd atom).", "No lower state came from starting with parallel or opposed spins."]}, "run_times": {"relaxation_and_ground_state": ["The learned potential PET-MAD, first guess at the structure, which DFT may not use (6 atoms): 9 s on 4 vCPUs (AMD EPYC).", "r²SCAN single point, 21 runs: from 7 s (6 atoms, 384 k-points, light settings) to 32 s (12 atoms, 196 k-points, spin-polarised, light settings) on 4 vCPUs (AMD EPYC), summing to 4.5 min.", "r²SCAN relaxation (6 atoms, 432 k-points, 6 steps): 15 s on 4 vCPUs (AMD EPYC).", "r²SCAN relaxation (6 atoms, 972 k-points, 6 steps): 12 s on 16 vCPUs (AMD EPYC).", "r²SCAN single point with band energies (6 atoms, 486 k-points, bands at 234 k-points): 15 s on 4 vCPUs (AMD EPYC).", "Together these used 24 vCPU-minutes."]}}